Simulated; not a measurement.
{"title": "N₂H₄(g) + Cl* → N₂H₃* + HCl(g), at a surface Ga atom on GaN(11-20)", "sort": "exchange with a surface group", "process": "epitaxy on GaN from the vapour, or its doping, pretreatment or contamination", "equation": "N₂H₄(g) + Cl* → N₂H₃* + HCl(g)", "surface": "GaN(11-20): the unreconstructed a-plane. It is clean but for the reacting site. The site is two bonded surface atoms (Ga and N), of which the first bears Cl and the second H. The step takes place at the first of those two atoms. In the equation, * marks a group on the surface.", "molecules": ["hydrazine"], "series": [{"series": "exchange with a surface group, as the reaction changes (crystal: GaN; face: (11-20); cover of the other sites: none; other atom's group: H; at a surface Ga atom)", "what_changes": "the reaction", "here": "N₂H₄(g) + Cl* → N₂H₃* + HCl(g)"}, {"series": "exchange with a surface group, as the face changes (reaction: N₂H₄(g) + Cl* → N₂H₃* + HCl(g); crystal: GaN; cover of the other sites: none; other atom's group: H; at a surface Ga atom)", "what_changes": "the face", "here": "(11-20)"}], "method": {"slab": "The slab has 5 atomic layers, and was built at the bulk's r²SCAN+rVV10 lattice constants. Its lowest layer is held, as is the underside's ending of H. The top's reconstruction and cover were chosen, and weren't tested against others. For this record DFT relaxed all but the 32 held atoms of the slab's 98 (Ga₄₀N₄₀H₁₇Cl), in a periodic cell of 11.01 by 10.35 Å at 90° (1.14 nm²) that is 25 Å high. Any DFT that went into making the slab beforehand, as for its lattice constants, was done in our DFT code, another plane-wave PAW code.", "dft": "Plane-wave PAW DFT in VASP 6.6.1, with a cutoff of 500 eV, a 2×2 mesh of k-points shifted from Γ by 0.5 and 0.5 of a step, Gaussian smearing of 0.02 eV and a dipole correction. Each gas is one molecule in a box, at the same cutoff. The PAW datasets are VASP's Cl_h, Ga_d, H_GW and N_GW_new, whose projectors are applied in real space on slabs. Structures were converged on r²SCAN+rVV10's own forces, to 0.03 eV/Å unless a doubt says otherwise, by our optimiser, in which a learned potential only chooses the next point. Each energy is then a single point from a fresh start, with its total moment held at a whole number. Where a closed shell on a slab had orbitals that polarise easily, or a narrow gap, a start with opposed moments was tried too, and a triplet if that won, if the gap was narrow or, in r²SCAN+rVV10, if one atom had filled and empty levels close together. A molecule with a small gap was tried at other total moments. Other methods began from r²SCAN+rVV10's moments, and on a slab kept an open shell's total. The lowest state is given, and that search can miss a lower one. The values in HSE06-D3(BJ), rev-vdW-DF2 and RPBE are such single points on r²SCAN+rVV10's structures, and not those methods' own minima or saddles. RPBE has no dispersion term, so can put a state that dispersion binds, as it does a large adsorbed molecule, far too high. Short launches in RPBE start each run, seed its spins, and print the charges of r²SCAN+rVV10's orbitals, which they then hold still. Their energies and forces, of which VASP can warn, aren't used.", "search": "Paths were searched with the potential PET-MAD (PET-MAD-S 1.6, learned from r²SCAN without spin), with D3(BJ) added. From 1 choice of reacting atoms it relaxed 112 poses with the bonds half made, tried to climb from 18 of them to saddles, and drove the bonds from 10 other starts, and found 3 paths, repeats included. 2 of the lowest paths were then tried in DFT. The record gives one that runs downhill from the gas if there is one, and otherwise the lowest, preferring those without side reactions. A lower path, or another reaction altogether, may exist. Any barrier between the gas and the path's start wasn't searched for in DFT.", "zero_point_terms": "They are harmonic, from the vibrations of 12 atoms at and around the reacting bonds, with all the others held. Each is for r²SCAN+rVV10's own states, and needn't suit a method whose value is between others. DFT's are from central differences of 0.03 Å, which soften the turning of an X–H, so that a free H₂'s or HF's reads up to about 200i cm⁻¹. "}, "known_errors": ["This sort of step hasn't been checked against measurements. Where 17 of our saddles' energies from the gas were set against experiments, mostly for small molecules on silicon and metals, r²SCAN+rVV10 was off by 0.38 eV on average (70% of their mean size), and too low in 16. On the same structures the error was 0.30 eV (55%) in rev-vdW-DF2, 0.28 eV (51%) in RPBE. These checks, and any counts of repeated searches, are from calculations in our DFT code, another code. On our DFT code's structures for 81 cases, VASP's barriers and energies differed from that code's by a mean 0.016 eV in r²SCAN+rVV10 (1.4% of their mean size), by 0.009 eV or less in HSE06-D3(BJ) and RPBE (under 1%), and by 0.031 eV in rev-vdW-DF2 (3%). In the 38 quickest of 64 cases that were repeated whole, r²SCAN+rVV10's values differed by a median 0.013 eV (1%). But three of those searches ended with another path or site, and had values up to fourfold, or 1.5 eV, apart.", "In 94 random steps of this kind, a second search with two to four times the tries found a path more than 0.1 eV lower, or one with no barrier, in 6, where barriers averaged 1.0 eV. Six slower ones hadn't ended, and neither search can find a mechanism that wasn't among its routes.", "In our DFT code, a finer k-mesh moved barriers and reaction energies by under 0.01 eV on average (under 1%), and by 0.17 eV at most.", "Energies are electronic ones, extrapolated to no smearing, with no zero-point, thermal or entropy terms and no spin–orbit coupling. They hold for this slab and coverage, and the slab's size wasn't varied for this case."], "reacting_bonds": {"site_and_mechanism": "the molecule's H atom bonds to the surface group's Cl atom, and the rest of the molecule stays on the surface", "bonds_to_form": ["H101–Cl98"], "bonds_to_break": ["N100–H101"], "pairs_that_the_search_drew_together": ["N100–Ga10"], "bonds_free_to_break_or_stay": ["Ga10–Cl98"]}, "outcome": "No saddle was found, and the barrier is unknown. The atoms were dragged into the product's bonding, and fell out of it when they were let go. The path ends -0.75 eV from the products apart, with a force of 2.9 eV/Å, so it may rise well above them.", "values": [{"quantity": "barrier", "definition": "No saddle was found, in r²SCAN+rVV10. The other methods didn't test that.", "eV": null}, {"quantity": "adsorption energy", "definition": "The energy of the adsorbed complex less that of the reactants apart. It's negative where the gas binds, before it reacts. Only places near the reacting sites were searched.", "eV": {"r²SCAN+rVV10": -2.16, "HSE06-D3(BJ)": -2.1, "rev-vdW-DF2": -1.97, "RPBE": -1.24}, "agreement": "The slab's 3 methods with dispersion agree on the sign, and span 0.19 eV, or 9% of r²SCAN+rVV10's value. RPBE, without dispersion, has the same sign as r²SCAN+rVV10.", "zero_point_term_to_add_eV": {"r²SCAN+rVV10": 0.1}}, {"quantity": "reaction energy", "definition": "The energy of the products apart less that of the reactants apart. It's negative where the step releases energy. The surface after was relaxed from this path's end, and may not be in its lowest form.", "eV": {"r²SCAN+rVV10": 0.33, "HSE06-D3(BJ)": 0.49, "rev-vdW-DF2": 0.27, "RPBE": 0.74}, "agreement": "The slab's 3 methods with dispersion agree on the sign, and span 0.22 eV, or 67% of r²SCAN+rVV10's value. RPBE, without dispersion, has the same sign as r²SCAN+rVV10.", "zero_point_term_to_add_eV": {"r²SCAN+rVV10": -0.14}}, {"quantity": "reaction energy to the lowest product found", "definition": "The same equation's energy, to the lowest product of a separate search over sites and conformers, which a learned potential proposed and DFT relaxed. No path to that product was calculated. This case's series take this value. In it Ga5 is bonded to N4, N100, N19 and N7; Ga10 is bonded to N12, N24 and N7; N100 is bonded to H102, N99 and Ga5. It's also held by Ga1–N99.", "eV": {"r²SCAN+rVV10": 0.15, "HSE06-D3(BJ)": 0.29, "rev-vdW-DF2": 0.1, "RPBE": 0.55}, "agreement": "The slab's 3 methods with dispersion agree on the sign, and span 0.19 eV, or 127% of r²SCAN+rVV10's value. RPBE, without dispersion, has the same sign as r²SCAN+rVV10."}], "notes": ["HSE06-D3(BJ)'s exact exchange is on VASP's coarser grid (PRECFOCK = Fast). "], "states": {"about": "All of these are r²SCAN+rVV10's, unless a key names another method. An atom's number is its place in the cell, and a bonded neighbour is any atom within about 1.3 times the sum of the covalent radii, which at a saddle can be a mere contact. Energies count from the surface before the step, with any arriving gas far away. Stiff vibrations are the harmonic ones above 1300 cm⁻¹, of the atoms around the reacting bonds alone. A slab's gap and edges are those of the whole thin slab at its k-points, surface states and underside included, so they aren't the material's own. Those points omit Γ, so they can overstate even the slab's gap, and serve only to compare states. Where a molecule has no bound empty level, its LUMO is a state of its box. The dipole is the whole cell's, and is positive where its positive end is on top. Bader's charges are from VASP's smooth valence density, in basins that critic2 found, and in tests lay up to 0.23 e from those of our DFT code (about 6% of Si's, and 10% of H's). ", "in_order": [{"state": "the surface before the step", "is": "a minimum", "lengths_Å": {"Ga10–Cl98": 2.17}, "stiff_vibrations_per_cm": [3439], "bonded_neighbours_Å": {"Ga10": "N12 1.87, N24 1.97, N7 2.02, Cl98 2.17", "Cl98": "Ga10 2.17"}, "bader_charges_e": {"Ga10": 1.63, "Cl98": -0.63}, "gap_eV": {"r²SCAN+rVV10": 2.8, "HSE06-D3(BJ)": 3.69}, "band_edges_from_the_vacuum_eV": {"r²SCAN+rVV10": {"highest_filled": -6.31, "lowest_empty": -3.51}, "HSE06-D3(BJ)": {"highest_filled": -6.79, "lowest_empty": -3.11}}, "dipole_e_Å": -0.2}, {"state": "the arriving gas", "is": "a molecule of N₂H₄", "lengths_Å": {"N100–H101": 1.01}, "stiff_vibrations_per_cm": [1331, 1667, 1681, 3417, 3431, 3526, 3533], "bonded_neighbours_Å": {"N100": "H101 1.01, H102 1.02, N99 1.44", "H101": "N100 1.01"}, "bader_charges_e": {"N100": -0.8, "H101": 0.41}, "homo_lumo_gap_eV": {"r²SCAN+rVV10": 5.73, "HSE06-D3(BJ)": 6.29}}, {"state": "the adsorbed complex", "is": "a minimum off the path, the lowest that was found with the gas whole, which may lie at another site", "energy_eV": -2.16, "lengths_Å": {"N100–H101": 1.02, "N99–Ga14": 2.02, "N100–Ga14": 2.85}, "bonded_neighbours_Å": {"Ga14": "N16 1.88, N11 1.89, N28 1.98, N99 2.02", "N99": "H103 1.02, H104 1.04, N100 1.45, Ga14 2.02", "N100": "H102 1.02, H101 1.02, N99 1.45", "H101": "N100 1.02"}, "bader_charges_e": {"Ga14": 1.62, "N99": -0.95, "N100": -0.83, "H101": 0.46, "sum over the atoms from the gas": 0.11}, "gap_eV": {"r²SCAN+rVV10": 2.92, "HSE06-D3(BJ)": 3.79}, "dipole_e_Å": 0.07, "other_bonds_since_the_reactants": "Ga14–N99 formed"}, {"state": "the path's start", "is": "a minimum", "energy_eV": -1.97, "lengths_Å": {"H101–Cl98": 2.75, "N100–H101": 1.02, "N100–Ga10": 3.59, "Ga10–Cl98": 2.21}, "other_bonds_since_the_reactants": "Ga13–N99 formed"}, {"state": "the path's end", "is": "no minimum, but the point to which the atoms were dragged", "energy_eV": -0.42, "lengths_Å": {"H101–Cl98": 1.58, "N100–H101": 1.39, "N100–Ga10": 2.93, "Ga10–Cl98": 2.32}, "other_bonds_since_the_reactants": "Ga13–N99 formed"}, {"state": "the surface after the step", "is": "a minimum", "lengths_Å": {"N100–Ga10": 4.01}, "stiff_vibrations_per_cm": [1306, 1382, 1407, 1511, 2380, 2769, 3439, 3474], "bonded_neighbours_Å": {"Ga10": "N12 1.82, N24 1.89, N7 1.90", "N100": "H102 1.02, N99 1.49, Ga9 2.07"}, "bader_charges_e": {"Ga10": 1.5, "N100": -0.9}, "gap_eV": {"r²SCAN+rVV10": 2.85, "HSE06-D3(BJ)": 3.73}, "band_edges_from_the_vacuum_eV": {"r²SCAN+rVV10": {"highest_filled": -5.23, "lowest_empty": -2.38}, "HSE06-D3(BJ)": {"highest_filled": -5.72, "lowest_empty": -1.98}}, "dipole_e_Å": 0.55, "other_bonds_since_the_reactants": "Ga9–N100 and Ga13–N99 formed"}, {"state": "the leaving gas", "is": "a molecule of HCl", "lengths_Å": {"H101–Cl98": 1.28}, "stiff_vibrations_per_cm": [2972], "bonded_neighbours_Å": {"Cl98": "H101 1.28", "H101": "Cl98 1.28"}, "bader_charges_e": {"Cl98": -0.29, "H101": 0.29}, "homo_lumo_gap_eV": {"r²SCAN+rVV10": 7.8, "HSE06-D3(BJ)": 8.31}}]}, "structures": {"about": "Positions in Å of the reacting groups and the atoms that hold them, with the vacuum along +z. The slab is periodic in its plane, so two bonded atoms may be printed a cell apart. The minima and saddles are r²SCAN+rVV10's.", "the path's start": "N7 4.59 4.53 13.61; Ga9 11.74 5.33 13.43; Ga10 6.44 5.29 13.74; N12 6.39 7.15 13.66; Ga13 4.67 7.86 13.60; N24 7.31 4.56 12.14; Cl98 7.03 4.63 15.76; N99 3.49 7.42 15.25; N100 3.77 6.20 15.96; H101 4.77 6.15 16.15; H102 3.28 6.20 16.85; H103 2.52 7.37 14.88; H104 3.58 8.25 15.83", "the surface after the step": "N7 4.63 4.48 13.59; Ga9 12.00 5.37 13.72; Ga10 6.32 5.35 13.45; N12 6.34 7.15 13.69; Ga13 4.54 7.77 13.66; N24 7.38 4.55 12.11; N99 3.08 6.92 15.03; N100 2.62 5.51 15.00; H102 2.36 5.28 15.96; H103 2.22 7.46 14.72; H104 3.31 7.17 15.99"}, "notes_on_the_results": {"doubts": ["In its lowest product the fragment is on a neighbouring Ga atom, and the group's own site is bare, so the reaction energy includes any difference between those sites."]}, "run_times": ["relaxations with the learned potential PET-MAD and D3(BJ) (98 atoms): 35 s on 8 vCPUs (AMD EPYC).", "search for the step's paths with the learned potential PET-MAD and D3(BJ), 2 runs (104 atoms): 1,300 to 2,961 s each on 16 vCPUs (AMD EPYC, Intel Xeon).", "r²SCAN+rVV10 relaxation in VASP, with the learned potential PET-MAD choosing the steps, 10 runs (98 to 104 atoms): 834 to 2,143 s each on 32 vCPUs (AMD EPYC, Intel Xeon).", "r²SCAN+rVV10 single point in VASP, after a rough start in RPBE, 12 runs (98 to 104 atoms): 528 to 2,103 s each on 32 vCPUs (AMD EPYC, Intel Xeon).", "r²SCAN+rVV10 relaxation of a molecule in VASP, with the learned potential PET-MAD choosing the steps, 2 runs (2 to 6 atoms): 56 to 156 s each on 8 vCPUs (AMD EPYC, Intel Xeon).", "r²SCAN+rVV10 single point of a molecule in VASP, after a rough start in RPBE, 2 runs (2 to 6 atoms): 75 to 120 s each on 8 vCPUs (AMD EPYC, Intel Xeon).", "r²SCAN+rVV10 search for saddles and their ends in VASP, with the learned potential PET-MAD choosing the steps (104 atoms): 35,140 s on 32 vCPUs (AMD EPYC).", "rev-vdW-DF2 single point of a molecule in VASP, after a rough start in RPBE, 2 runs (2 to 6 atoms): 31 to 33 s each on 8 vCPUs (AMD EPYC).", "RPBE single point of a molecule in VASP, after a rough start in RPBE, 2 runs (2 to 6 atoms): 17 to 25 s each on 8 vCPUs (AMD EPYC).", "HSE06-D3(BJ) single point of a molecule in VASP, after a rough start in RPBE, 2 runs (2 to 6 atoms): 25 to 34 s each on 8 vCPUs (AMD EPYC).", "rev-vdW-DF2 single point in VASP, after a rough start in RPBE, 4 runs (98 to 104 atoms): 291 to 499 s each on 32 vCPUs (AMD EPYC).", "RPBE single point in VASP, after a rough start in RPBE, 4 runs (98 to 104 atoms): 277 to 336 s each on 32 vCPUs (AMD EPYC, Intel Xeon).", "HSE06-D3(BJ) single point in VASP, after a rough start in RPBE, 4 runs (98 to 104 atoms): 3,101 to 6,414 s each on 32 vCPUs (AMD EPYC).", "r²SCAN+rVV10 force constants by finite differences in VASP, 3 runs (98 to 104 atoms): 8,695 to 18,529 s each on 32 vCPUs (AMD EPYC).", "r²SCAN+rVV10 force constants by finite differences in VASP, 2 runs (2 to 6 atoms): 234 to 893 s each on 8 vCPUs (AMD EPYC).", "search for the lowest product with the learned potential PET-MAD and D3(BJ), 2 runs (104 atoms): 410 to 421 s each on 16 vCPUs (AMD EPYC)."]}